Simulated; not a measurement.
{"material": "amorphous Al₃₅Hf₂₄Si₂₄Zr₁₇ oxynitride with 9% N", "nominal_atomic_percent": {"Al": 12.74, "Hf": 8.74, "N": 5.72, "O": 57.87, "Si": 8.74, "Zr": 6.19}, "how_its_cells_were_made": "The learned potential PET-MAD-S 1.6 cooled 6 melts of about 99 atoms (starting temperature 4000 to 4400 K) at 87 to 96 K/ps, with its pressure corrected to DFT's, to 45% of their starting temperature, and then to 300 K in a few ps. VASP, in r²SCAN+rVV10 without spin, then relaxed each glass's atoms and volume at 0 K. Springs kept the hot anions from pairing. So fast a quench leaves more disorder than a real glass has, and the composition may really crystallise or unmix.", "cell": "Number 3 of 6. One cell's values scatter about the glass's.", "atoms_in_the_cell": {"Al": 12, "Hf": 9, "N": 6, "O": 57, "Si": 9, "Zr": 6}, "structure": {"method": "A learned potential's quench, last relaxed in r²SCAN+rVV10 by our DFT code.", "cubic_cell_side_angstrom": 10.589, "positions_angstrom": {"Al": [[8.73, 10.17, 0.82], [7.12, 1.34, 2.37], [2.9, 4.7, 6.42], [7.0, 9.68, 6.91], [2.37, 8.36, 3.83], [4.52, 0.0, 7.66], [3.69, 4.77, 3.18], [0.49, 8.23, 0.64], [6.79, 6.66, 7.83], [2.54, 3.63, 0.52], [10.57, 4.42, 1.13], [8.79, 5.88, 10.27]], "Hf": [[8.5, 4.64, 5.26], [0.31, 0.81, 2.46], [5.75, 6.13, 4.98], [6.1, 9.26, 10.39], [8.76, 1.26, 5.46], [2.39, 0.48, 10.17], [5.49, 2.48, 5.3], [5.58, 9.99, 4.0], [7.65, 7.16, 2.26]], "N": [[6.12, 7.82, 3.67], [9.57, 6.25, 5.98], [5.19, 4.19, 4.11], [3.44, 8.97, 7.91], [7.44, 5.36, 3.56], [1.42, 5.02, 0.2]], "O": [[0.35, 6.42, 8.43], [2.88, 6.35, 7.04], [0.93, 7.46, 4.55], [3.94, 4.09, 10.07], [4.5, 4.0, 6.6], [5.93, 5.07, 8.71], [4.98, 1.63, 6.99], [6.85, 3.0, 2.07], [1.63, 1.86, 4.08], [7.73, 8.78, 1.09], [7.98, 9.82, 5.29], [9.3, 7.68, 3.39], [8.43, 6.12, 8.56], [0.04, 5.41, 2.79], [4.1, 0.94, 4.36], [9.76, 3.17, 4.67], [2.67, 3.73, 2.28], [5.14, 4.98, 1.78], [2.48, 4.64, 4.71], [6.25, 7.52, 9.39], [5.99, 9.96, 8.47], [0.17, 2.87, 2.06], [8.76, 0.94, 1.89], [9.29, 1.83, 9.29], [1.7, 8.71, 10.04], [3.69, 6.57, 3.21], [7.75, 0.01, 10.02], [9.41, 4.3, 10.49], [1.26, 7.76, 2.18], [7.41, 2.94, 5.8], [3.58, 6.89, 9.78], [3.41, 8.26, 5.26], [5.37, 7.59, 1.17], [1.96, 3.98, 7.75], [7.0, 5.55, 6.32], [9.95, 0.42, 4.17], [10.48, 1.53, 6.71], [2.07, 0.72, 1.46], [4.04, 9.52, 10.45], [6.07, 10.57, 1.99], [1.65, 2.42, 10.13], [6.67, 2.29, 9.11], [3.91, 9.06, 2.91], [3.91, 1.22, 9.1], [7.34, 5.9, 0.7], [5.25, 7.17, 6.72], [10.42, 9.84, 1.0], [6.77, 1.19, 4.15], [9.76, 4.12, 7.48], [1.1, 0.52, 8.57], [1.76, 10.02, 3.83], [5.45, 9.95, 6.03], [9.75, 7.07, 0.59], [2.28, 0.44, 6.23], [7.95, 0.62, 7.38], [0.09, 9.43, 6.67], [7.78, 8.1, 7.04]], "Si": [[7.85, 1.24, 8.91], [3.23, 8.46, 9.5], [4.73, 7.7, 2.64], [6.3, 4.31, 2.76], [0.21, 7.0, 3.19], [2.51, 0.62, 4.61], [0.85, 0.21, 7.01], [3.7, 7.77, 6.75], [9.73, 5.76, 7.59]], "Zr": [[5.37, 5.83, 10.43], [0.93, 3.67, 3.8], [0.26, 2.7, 8.56], [4.97, 3.09, 8.5], [9.41, 8.31, 5.61], [2.04, 5.63, 9.06]]}}, "density": {"method": "The volume that VASP's r²SCAN+rVV10 gave after the learned potential's quench.", "known_error": "It was 4% from the measured density (root mean square) in 45 oxide glasses and dense films.", "g_per_cm3": 5.21}, "thermal_conductivity": {"method": "Calculated by the harmonic theory of Allen and Feldman, in r²SCAN+rVV10 without spin, by our plane-wave PAW DFT code. That relaxed the cell's atoms again at its volume, to 0.003 eV/Å, and found its force constants by perturbation theory, at 500 eV and Γ. They were interpolated to 4×4×4 wavevectors, with the long-ranged forces of the Born charges. A mode's diffusivity sums its couplings to the others by the heat flux, and we gave that sum's delta function a Gaussian's standard deviation of 1.4 meV, which is four spacings of the lower half of the modes. The modes have Bose–Einstein statistics, and the structure is frozen at every temperature. Anharmonicity, the long free paths of sound waves, any electrons' heat and a film's interfaces are left out.", "known_error": "It usually reads low, and it failed its check on films. For about 55 bulk oxide glasses at room temperature, it gave a median 0.8 of the measured value, and 0.65 to 1.1 for eight in ten. About a quarter of those were measured as diffusivities, which we multiplied by our own heat capacities. For 19 oxide and nitride films the median was 0.8 too, but that range was 0.5 to 1.6, and it predicted the changes between one laboratory's films no better than assuming none. In–Zn and In–Ga–Zn oxides read 0.45 to 0.75, and no oxide of Hf or Zr could be checked. Other temperatures are nearly unchecked, and the cold values can be much lower still, as Si₃N₄'s was at 100 K.", "cautions": ["Some of these results are doubtful; see the notes after them."], "at_300_k_w_per_m_k": 0.853, "along_x_y_and_z_at_300_k_w_per_m_k": [0.876, 0.841, 0.842], "by_temperature_w_per_m_k": {"100 K": 0.401, "150 K": 0.569, "200 K": 0.693, "250 K": 0.785, "300 K": 0.853, "400 K": 0.943, "500 K": 0.997, "600 K": 1.03}, "notes_on_the_results": {"cautions": ["In this cell, some interpolated modes away from Γ are imaginary, and are left out."]}}, "dielectric_response": {"method": "Perturbation theory in r²SCAN+rVV10 by our DFT code, on a shifted 2×2×2 mesh, with the ions' part from the harmonic modes at Γ. One soft mode can dominate that part in a cell.", "known_error": "These weren't themselves checked against measurements. In 356 oxide cells both constants were a median 2% above those of a method in VASP, whose static constant erred by about 25% against measured oxides. That one was 1.6 to 1.8 times too high for five of nine films with much La or Zr, and only 0.4 to 0.6 of the four highest measured constants, those of Nb₂O₅, SrTa₂O₆, LaLuO₃ and a bismuth borate.", "electronic_dielectric_constant": 3.63, "static_dielectric_constant": 14.4, "mean_born_charges_e": {"Al": 2.91, "Hf": 4.73, "N": -2.51, "O": -2.13, "Si": 3.37, "Zr": 4.76}}, "run_times": ["r²SCAN+rVV10 relaxation, perturbation theory with a field and Allen–Feldman sums in our DFT code (99 atoms): 472 s on 16 vCPUs (AMD EPYC)."]}